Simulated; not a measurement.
{"subject": "Diffusion of Ta along the Σ11 (113)[1-10] symmetric tilt boundary of Cu (fcc)", "series": ["Solutes and the host's own atoms diffusing along the Σ11 (113)[1-10] symmetric tilt boundary of Cu (fcc), in which the moving element changes", "Diffusion of Ta along grain boundaries of Cu (fcc), in which the boundary changes", "Diffusion of Ta along the Σ11 (113)[1-10] symmetric tilt boundary of metals, in which the host changes"], "method": "Plane-wave PAW r²SCAN, at a cutoff of 450 eV, with no spin–orbit coupling, zero-point energy, tunnelling or entropy. The periodic cell has 176 sites and one defect, 9.8 Å from its images. Its size is fixed, as are the atoms at its second boundary, 12.0 Å away. The perfect crystal's cell has 108 sites, and meshes that are about as dense. A learned potential proposed the defect's forms and the hops between them, some of several atoms at once, within about 4.5 Å of the boundary. An optimiser of ours then relaxed on r²SCAN's forces the forms that might be lowest, and the forms and saddles of the lowest routes, aiming at 0.03 eV/Å, on 4 k-points and with a Gaussian smearing of 0.25 eV. It passed by those of the host's hops that the potential, corrected by the case's DFT results, put about 0.3 eV or more under their route's top. Hops in which atoms pass from site to site in a ring round the cell were left out. Each relaxed hop was traced from end to end, in steps that move no atom by more than about 1 Å, so a short one may have no points but its ends and its top. No frequencies were calculated. Each energy is a single point on 30 k-points, with a search for lower electronic states, extrapolated from a smearing of 0.15 eV. There the program solves a few k-points and interpolates to the rest, and the search's trials take a coarser mesh. The other methods are such single points on r²SCAN's deciding structures, on 30 k-points, scaled to their own volume of Cu: PBEsol (360 eV, lengths × 0.9964) and RPBE (360 eV, lengths × 1.0269). Lengths, charges and moments are r²SCAN's. A route is a chain of hops that carries Ta on without end, at least partly along the named direction, and its migration barrier is its highest point over that defect's lowest form. A guest and its vacancy or extra atom travel together, within about half the cell's width, so routes on which they part are left out. Each activation energy counts from the lowest state in its own cell, so where the boundary binds the mover it can have a higher one than the crystal and still carry more. An activation energy adds the cost of forming that defect from the lowest state of Ta in the same cell, with the host's atoms taken from or given to the perfect crystal.", "known_errors": "In random cases without a gap, a second search, twice as hard and on another potential, changed the easiest direction's value by 0.03 eV on average (2% of the mean value), and by over 0.1 eV in 4 of 32, and the other direction's by 0.02 eV on average (1% of the mean value), and by over 0.1 eV in 3 of 32. In tests, mostly of metals' grain boundaries, a new search in a cell of about twice the area changed the easiest direction's value by 0.15 eV on average (8% of the mean value), and by over 0.1 eV in 7 of 12, and the other direction's by 0.13 eV on average (6% of the mean value), and by over 0.1 eV in 3 of 11. One ordered boundary or interface at 0 K isn't a real one, which is more disordered and has many routes.", "lab_check": "This sort missed its lab check, of activation energies in metals. Differences between guests in one metal were off by 0.41 eV, or 148% of their measured size. Differences between metals' self-diffusion were off by 0.50 eV, or 54% of their measured size. Most guests' measurements are of the triple product, which includes segregation, and were compared with the route's top over the guest in the perfect crystal. The median of three of our higher-energy boundaries stood for a polycrystal. Each was taken in its easiest direction, though a real polycrystal needs the harder ones too.", "clean_boundary": {"method": "r²SCAN", "crystal": "fcc", "sigma": 11, "disorientation_deg": 50.48, "energy_J_m2": 0.348, "excess_volume_A": 0.14, "work_of_separation_J_m2": 3.36, "roomiest_hole_radius_A": 1.92, "roomiest_hole_radius_in_the_bulk_A": 1.79, "repeat_in_coincidence_cells": 1, "found_by": "A search of 2,376 trials on interatomic potentials, ranked by the learned PET-MAD, varied the grains' slide, the boundary's number of atoms and its repeat, at the crystal's composition. r²SCAN relaxed the lowest candidates, and this is the lowest of those that ended soundly, or the simplest that ties with it."}, "in_the_perfect_crystal": [{"defect": "Ta on a site", "searched": {"PET-MAD": {"starts": 5, "forms": 1}, "r²SCAN": {"forms": 1}}, "forms": [{"form": "A", "Ta": {"neighbours_A": {"Cu": [2.59, 2.59, 2.59, 2.59, 2.59, 2.59, 2.59, 2.59, 2.59, 2.59, 2.59, 2.59]}, "next_atom_beyond_those_A": 3.57, "Voronoi_volume_A3": 12.3, "from_the_nearest_Cu_site_A": 0.0, "Bader_charge_e": 1.18, "moment_muB": 0.0}, "over_the_lowest_form_eV": {"r²SCAN": 0.0}}], "lowest_form_over_the_lowest_state_of_Ta_here_eV": {"r²SCAN": 0.0, "PBEsol": 0.0, "RPBE": 0.0}}, {"defect": "Ta in place of Cu, with one Cu vacancy", "searched": {"PET-MAD": {"starts": 20, "forms": 6, "paths": 8}, "r²SCAN": {"forms": 6, "paths": 2}}, "forms": [{"form": "A", "Ta": {"neighbours_A": {"Cu": [2.59, 2.59, 2.59, 2.59, 2.59, 2.59, 2.59, 2.59, 2.6, 2.6, 2.6, 2.6]}, "next_atom_beyond_those_A": 3.57, "Voronoi_volume_A3": 12.3, "from_the_nearest_Cu_site_A": 0.01, "Bader_charge_e": 1.18, "moment_muB": 0.0}, "emptiest_Cu_site_before_it_was_emptied": {"neighbours_A": {"Cu": [2.53, 2.53, 2.53, 2.53, 2.53, 2.53, 2.53, 2.53, 2.53, 2.53, 2.53, 2.53]}, "next_atom_beyond_those_A": 3.58, "Voronoi_volume_A3": 11.4}, "nearest_atom_to_that_site_now_A": 2.48, "Ta_to_that_A": 6.68, "over_the_lowest_form_eV": {"r²SCAN": 0.0}}, {"form": "B", "Ta": {"neighbours_A": {"Cu": [2.55, 2.55, 2.55, 2.55, 2.58, 2.58, 2.64, 2.64, 2.64, 2.64, 2.67]}, "next_atom_beyond_those_A": 3.39, "Voronoi_volume_A3": 13.5, "from_the_nearest_Cu_site_A": 0.16, "Bader_charge_e": 1.19, "moment_muB": 0.0}, "emptiest_Cu_site_before_it_was_emptied": {"neighbours_A": {"Cu": [2.53, 2.53, 2.53, 2.53, 2.53, 2.53, 2.53, 2.53, 2.53, 2.53, 2.53, 2.53]}, "next_atom_beyond_those_A": 3.58, "Voronoi_volume_A3": 11.4}, "nearest_atom_to_that_site_now_A": 2.36, "Ta_to_that_A": 2.36, "over_the_lowest_form_eV": {"r²SCAN": 0.01}}, {"form": "C", "Ta": {"neighbours_A": {"Cu": [2.58, 2.58, 2.58, 2.58, 2.59, 2.59, 2.6, 2.6, 2.6, 2.6, 2.61, 2.62]}, "next_atom_beyond_those_A": 3.55, "Voronoi_volume_A3": 12.3, "from_the_nearest_Cu_site_A": 0.03, "Bader_charge_e": 1.18, "moment_muB": 0.0}, "emptiest_Cu_site_before_it_was_emptied": {"neighbours_A": {"Cu": [2.53, 2.53, 2.53, 2.53, 2.53, 2.53, 2.53, 2.53, 2.53, 2.53, 2.53, 2.53]}, "next_atom_beyond_those_A": 3.58, "Voronoi_volume_A3": 11.4}, "nearest_atom_to_that_site_now_A": 2.41, "Ta_to_that_A": 5.03, "over_the_lowest_form_eV": {"r²SCAN": 0.02}}, {"form": "D", "Ta": {"neighbours_A": {"Cu": [2.58, 2.58, 2.58, 2.59, 2.59, 2.59, 2.59, 2.59, 2.59, 2.59, 2.59, 2.59]}, "next_atom_beyond_those_A": 3.57, "Voronoi_volume_A3": 12.2, "from_the_nearest_Cu_site_A": 0.0, "Bader_charge_e": 1.17, "moment_muB": 0.0}, "emptiest_Cu_site_before_it_was_emptied": {"neighbours_A": {"Cu": [2.53, 2.53, 2.53, 2.53, 2.53, 2.53, 2.53, 2.53, 2.53, 2.53, 2.53, 2.53]}, "next_atom_beyond_those_A": 3.58, "Voronoi_volume_A3": 11.4}, "nearest_atom_to_that_site_now_A": 2.48, "Ta_to_that_A": 3.58, "over_the_lowest_form_eV": {"r²SCAN": 0.06}}], "lowest_form_over_the_lowest_state_of_Ta_here_eV": {"r²SCAN": 1.12, "PBEsol": 1.22, "RPBE": 0.97}, "main_hops": [{"hop": 1, "between_forms": ["B", "B"], "atoms_that_move_A": [["Ta", 2.2]], "Ta_at_the_top": {"neighbours_A": {"Cu": [2.45, 2.45, 2.45, 2.45, 2.75, 2.75, 2.75, 2.75]}, "next_atom_beyond_those_A": 3.27, "Voronoi_volume_A3": 15.1, "Bader_charge_e": 1.21, "moment_muB": 0.0}, "top_over_its_two_ends_eV": {"r²SCAN": [0.76, 0.76]}, "top_over_the_lowest_form_eV": {"r²SCAN": 0.77}}], "lowest_route_in_any_direction": {"hops_in_a_repeat": 5, "repeat_A": 2.53, "highest_hop": 1, "migration_barrier_eV": {"r²SCAN": 0.77, "PBEsol": 0.75, "RPBE": 0.79}}}, {"defect": "Ta as an interstitial, or on a site beside an interstitial Cu atom", "not_calculated": "The learned potential put this defect's forms, and any routes that it found, over 1 eV above another's."}], "at_the_boundary": [{"defect": "Ta on a site", "searched": {"PET-MAD": {"starts": 21, "forms": 5}, "r²SCAN": {"forms": 2}}, "forms": [{"form": "A", "Ta": {"height_A": 0.0, "neighbours_A": {"Cu": [2.59, 2.59, 2.59, 2.59, 2.61, 2.62, 2.62, 2.62, 2.68, 2.68, 2.68, 2.68]}, "next_atom_beyond_those_A": 3.53, "Voronoi_volume_A3": 13.0, "from_the_nearest_Cu_site_A": 0.08, "Bader_charge_e": 1.2, "moment_muB": 0.0}, "over_the_lowest_form_eV": {"r²SCAN": 0.0}}], "lowest_form_over_the_lowest_state_of_Ta_here_eV": {"r²SCAN": 0.0, "PBEsol": 0.0, "RPBE": 0.0}}, {"defect": "Ta in place of Cu, with one Cu vacancy", "searched": {"PET-MAD": {"starts": 142, "forms": 121, "paths": 301}, "r²SCAN": {"forms": 27, "paths": 20, "further_tops_looked_at": 2}}, "forms": [{"form": "A", "Ta": {"height_A": 0.58, "neighbours_A": {"Cu": [2.51, 2.6, 2.6, 2.65, 2.65, 2.71, 2.71, 2.79, 2.95, 2.95, 2.97, 2.98]}, "next_atom_beyond_those_A": 3.34, "Voronoi_volume_A3": 15.3, "from_the_nearest_Cu_site_A": 0.62, "Bader_charge_e": 1.23, "moment_muB": 0.0}, "emptiest_Cu_site_before_it_was_emptied": {"height_A": 1.19, "neighbours_A": {"Cu": [2.39, 2.49, 2.51, 2.51, 2.51, 2.51, 2.53, 2.53, 2.57, 2.59, 2.59]}, "next_atom_beyond_those_A": 3.48, "Voronoi_volume_A3": 11.8}, "nearest_atom_to_that_site_now_A": 1.78, "Ta_to_that_A": 1.78, "over_the_lowest_form_eV": {"r²SCAN": 0.0}}, {"form": "B", "Ta": {"height_A": 0.07, "neighbours_A": {"Cu": [2.45, 2.61, 2.61, 2.74, 2.75, 2.78, 2.79, 2.91, 2.92, 3.01, 3.02, 3.15]}, "next_atom_beyond_those_A": 3.22, "Voronoi_volume_A3": 15.7, "from_the_nearest_Cu_site_A": 1.14, "Bader_charge_e": 1.25, "moment_muB": 0.0}, "emptiest_Cu_site_before_it_was_emptied": {"height_A": 1.19, "neighbours_A": {"Cu": [2.39, 2.49, 2.51, 2.51, 2.51, 2.51, 2.53, 2.53, 2.57, 2.59, 2.59]}, "next_atom_beyond_those_A": 3.48, "Voronoi_volume_A3": 11.8}, "nearest_atom_to_that_site_now_A": 1.28, "Ta_to_that_A": 1.28, "over_the_lowest_form_eV": {"r²SCAN": 0.03}}, {"form": "C", "Ta": {"height_A": 0.04, "neighbours_A": {"Cu": [2.57, 2.58, 2.59, 2.6, 2.6, 2.6, 2.62, 2.62, 2.63, 2.66, 2.66]}, "next_atom_beyond_those_A": 3.52, "Voronoi_volume_A3": 13.6, "from_the_nearest_Cu_site_A": 0.07, "Bader_charge_e": 1.18, "moment_muB": 0.0}, "emptiest_Cu_site_before_it_was_emptied": {"height_A": 1.19, "neighbours_A": {"Cu": [2.39, 2.49, 2.51, 2.51, 2.51, 2.51, 2.53, 2.53, 2.57, 2.59, 2.59]}, "next_atom_beyond_those_A": 3.48, "Voronoi_volume_A3": 11.8}, "nearest_atom_to_that_site_now_A": 2.26, "Ta_to_that_A": 2.59, "over_the_lowest_form_eV": {"r²SCAN": 0.35}}, {"form": "D", "Ta": {"height_A": 1.12, "neighbours_A": {"Cu": [2.46, 2.53, 2.53, 2.58, 2.59, 2.61, 2.68, 2.69, 2.72, 2.75]}, "next_atom_beyond_those_A": 3.02, "Voronoi_volume_A3": 14.0, "from_the_nearest_Cu_site_A": 0.31, "Bader_charge_e": 1.18, "moment_muB": 0.0}, "emptiest_Cu_site_before_it_was_emptied": {"height_A": 1.19, "neighbours_A": {"Cu": [2.39, 2.49, 2.51, 2.51, 2.51, 2.51, 2.53, 2.53, 2.57, 2.59, 2.59]}, "next_atom_beyond_those_A": 3.48, "Voronoi_volume_A3": 11.8}, "nearest_atom_to_that_site_now_A": 2.17, "Ta_to_that_A": 2.23, "over_the_lowest_form_eV": {"r²SCAN": 0.39}}, {"form": "E", "Ta": {"height_A": 1.02, "neighbours_A": {"Cu": [2.45, 2.55, 2.55, 2.58, 2.6, 2.65, 2.65, 2.68, 2.73, 2.74, 2.91]}, "next_atom_beyond_those_A": 3.3, "Voronoi_volume_A3": 14.1, "from_the_nearest_Cu_site_A": 0.35, "Bader_charge_e": 1.2, "moment_muB": 0.0}, "emptiest_Cu_site_before_it_was_emptied": {"height_A": 0.0, "neighbours_A": {"Cu": [2.53, 2.53, 2.57, 2.57, 2.57, 2.57, 2.57, 2.57, 2.59, 2.59, 2.59, 2.59]}, "next_atom_beyond_those_A": 3.6, "Voronoi_volume_A3": 12.1}, "nearest_atom_to_that_site_now_A": 2.29, "Ta_to_that_A": 2.29, "over_the_lowest_form_eV": {"r²SCAN": 0.68}}], "lowest_form_over_the_lowest_state_of_Ta_here_eV": {"r²SCAN": 0.73, "PBEsol": 0.8, "RPBE": 0.75}, "main_hops": [{"hop": 1, "between_forms": ["D", "one that isn't listed"], "atoms_that_move_A": [["Cu", 1.99]], "Cu_at_the_top": {"height_A": 0.11, "neighbours_A": {"Cu": [2.37, 2.46, 2.49, 2.63, 2.75, 2.85, 2.99, 3.01], "Ta": [2.73]}, "next_atom_beyond_those_A": 3.05, "Voronoi_volume_A3": 15.3, "Bader_charge_e": 0.03, "moment_muB": 0.0}, "top_over_the_lowest_form_eV": {"r²SCAN": 0.7}}, {"hop": 2, "between_forms": ["D", "D"], "atoms_that_move_A": [["Ta", 1.93]], "Ta_at_the_top": {"height_A": 1.05, "neighbours_A": {"Cu": [2.47, 2.48, 2.48, 2.57, 2.57, 2.75, 2.75, 2.75, 2.76]}, "next_atom_beyond_those_A": 3.31, "Voronoi_volume_A3": 15.0, "Bader_charge_e": 1.19, "moment_muB": 0.0}, "top_over_its_two_ends_eV": {"r²SCAN": [0.31, 0.31]}, "top_over_the_lowest_form_eV": {"r²SCAN": 0.71}}, {"hop": 3, "between_forms": ["one that isn't listed", "one that isn't listed"], "atoms_that_move_A": [["Cu", 2.43]], "Cu_at_the_top": {"height_A": 2.23, "neighbours_A": {"Cu": [2.34, 2.37, 2.38, 2.39, 2.66, 2.7, 2.71, 2.73], "Ta": [2.72]}, "next_atom_beyond_those_A": 3.15, "Voronoi_volume_A3": 13.9, "Bader_charge_e": -0.05, "moment_muB": 0.0}, "top_over_the_lowest_form_eV": {"r²SCAN": 1.0}}, {"hop": 4, "between_forms": ["one that isn't listed", "one that isn't listed"], "atoms_that_move_A": [["Ta", 2.09]], "Ta_at_the_top": {"height_A": 0.45, "neighbours_A": {"Cu": [2.36, 2.52, 2.53, 2.74, 2.76, 2.8, 2.81, 2.97, 2.99]}, "next_atom_beyond_those_A": 3.12, "Voronoi_volume_A3": 15.9, "Bader_charge_e": 1.26, "moment_muB": 0.0}, "top_over_the_lowest_form_eV": {"r²SCAN": 1.04}}, {"hop": 5, "between_forms": ["C", "E"], "atoms_that_move_A": [["Ta", 2.3]], "Ta_at_the_top": {"height_A": 0.62, "neighbours_A": {"Cu": [2.5, 2.5, 2.51, 2.53, 2.66, 2.68, 2.71, 2.74, 2.74]}, "next_atom_beyond_those_A": 3.08, "Voronoi_volume_A3": 14.6, "Bader_charge_e": 1.18, "moment_muB": 0.0}, "top_over_its_two_ends_eV": {"r²SCAN": [0.71, 0.39]}, "top_over_the_lowest_form_eV": {"r²SCAN": 1.07}}], "lowest_route_along_[1-10]": {"hops_in_a_repeat": 5, "repeat_A": {"[1-10]": 2.53, "[33-2]": 0.0}, "highest_hop": 2, "migration_barrier_eV": {"r²SCAN": 0.71, "PBEsol": 0.71, "RPBE": 0.58}}, "lowest_route_along_[33-2]": {"highest_hop": 5, "migration_barrier_eV": {"r²SCAN": 1.07, "PBEsol": 1.07, "RPBE": 0.92}}}, {"defect": "Ta as an interstitial, or on a site beside an interstitial Cu atom", "not_calculated": "The learned potential put this defect's forms, and any routes that it found, over 1 eV above another's."}], "result": {"in the perfect crystal": {"carried_in_r²SCAN_by": "Ta in place of Cu, with one Cu vacancy", "activation_energy_eV": {"r²SCAN": 1.89, "PBEsol": 1.97, "RPBE": 1.76}}, "along [1-10]": {"carried_in_r²SCAN_by": "Ta in place of Cu, with one Cu vacancy", "activation_energy_eV": {"r²SCAN": 1.44, "PBEsol": 1.52, "RPBE": 1.33}}, "along [33-2]": {"carried_in_r²SCAN_by": "Ta in place of Cu, with one Cu vacancy", "activation_energy_eV": {"r²SCAN": 1.8, "PBEsol": 1.87, "RPBE": 1.67}}, "segregation_energy_eV_negative_if_bound": {"r²SCAN": -0.28, "PBEsol": -0.29, "RPBE": -0.21}, "easiest_top_over_the_lowest_state_in_the_perfect_crystal_eV": {"r²SCAN": 1.16, "PBEsol": 1.22, "RPBE": 1.12}, "easiest_direction_less_the_perfect_crystal_eV": {"r²SCAN": -0.45, "PBEsol": -0.45, "RPBE": -0.43}, "agreement": "The methods agree on the sign. In r²SCAN, PBEsol and RPBE the activation energy is lower along the boundary. They span 0.02 eV, or 4% of the largest.", "with_the_segregation_energy_counted": {"about": "That difference plus the segregation energy is the change in the activation energy of the flux of Ta, while it's dilute and in equilibrium with the perfect crystal. A strongly bound one soon fills its sites, and then gains less.", "easiest_direction_less_the_perfect_crystal_eV": {"r²SCAN": -0.73, "PBEsol": -0.75, "RPBE": -0.64}, "agreement": "The methods agree on the sign. In r²SCAN, PBEsol and RPBE that flux has a lower activation energy along the boundary. They span 0.11 eV, or 15% of the largest."}, "log10_rates": {"about": "The common logarithm of (kT/h) exp(−E/kT), per second, with that activation energy as E. The prefactor is assumed, and entropies and correlation are left out, so it may be off by a few powers of ten.", "at_100_C": {"easiest direction": {"r²SCAN": -6.6, "PBEsol": -7.6, "RPBE": -5.1, "spread": 2.5}, "perfect crystal": {"r²SCAN": -12.6, "PBEsol": -13.7, "RPBE": -10.9, "spread": 2.8}}, "at_400_C": {"easiest direction": {"r²SCAN": 2.4, "PBEsol": 1.8, "RPBE": 3.2, "spread": 1.4}, "perfect crystal": {"r²SCAN": -1.0, "PBEsol": -1.6, "RPBE": -0.0, "spread": 1.6}}}}, "structures": {"of": "Ta in place of Cu, with one Cu vacancy, at the boundary, relaxed in r²SCAN", "cell_A": [[5.0567, -8.3857, 0.0], [5.0567, 8.3857, 0.0], [0.0, 0.0, 24.0057]], "boundary_at_z_A": 12.0, "symbols": "Cu Cu Cu Cu Cu Cu Cu Cu Cu Cu Cu Cu Cu Cu Cu Cu Cu Cu Cu Cu Cu Cu Cu Cu Cu Cu Cu Cu Cu Cu Cu Cu Cu Cu Cu Cu Cu Cu Cu Cu Cu Cu Cu Cu Cu Cu Cu Cu Cu Cu Cu Cu Cu Cu Cu Cu Cu Cu Cu Cu Cu Cu Cu Cu Cu Cu Cu Cu Cu Cu Cu Cu Cu Cu Cu Cu Cu Cu Cu Cu Cu Cu Cu Cu Cu Cu Cu Cu Cu Cu Cu Cu Cu Cu Cu Cu Cu Cu Cu Cu Cu Cu Cu Cu Cu Cu Cu Cu Cu Cu Cu Cu Cu Cu Cu Cu Cu Cu Cu Cu Cu Cu Cu Cu Cu Cu Cu Cu Cu Cu Cu Cu Cu Cu Cu Cu Cu Cu Cu Cu Cu Cu Cu Cu Cu Cu Cu Cu Cu Cu Cu Cu Cu Cu Cu Cu Cu Cu Cu Cu Cu Cu Cu Cu Cu Cu Cu Cu Cu Cu Cu Cu Cu Cu Ta", "lowest_form_A": [[3.16, 2.12, 0.0], [1.9, 0.2, 1.2], [1.9, 0.2, 22.81], [5.69, 2.12, 0.0], [4.42, 0.2, 1.2], [4.42, 0.2, 22.81], [6.95, 6.31, 0.0], [5.69, 4.39, 1.2], [5.69, 4.39, 22.81], [6.95, -2.08, 0.0], [5.69, -4.0, 1.2], [5.69, -4.0, 22.81], [8.22, 2.12, 0.0], [6.95, 0.2, 1.2], [6.95, 0.2, 22.81], [9.48, 6.31, 0.0], [8.22, 4.39, 1.2], [8.22, 4.39, 22.81], [9.48, -2.08, 0.0], [8.22, -4.0, 1.2], [8.22, -4.0, 22.81], [10.75, 2.12, 0.0], [9.48, 0.2, 1.2], [9.48, 0.2, 22.81], [1.9, 2.47, 2.21], [0.64, 0.57, 3.33], [3.17, 2.85, 4.39], [1.91, 0.96, 5.49], [1.91, 3.25, 6.57], [0.66, 1.35, 7.65], [3.15, 3.64, 8.78], [1.92, 1.75, 9.88], [0.59, 1.94, 12.02], [1.92, 1.76, 14.15], [3.16, 3.61, 15.3], [0.66, 1.32, 16.36], [1.91, 3.22, 17.46], [1.91, 0.94, 18.52], [3.17, 2.84, 19.62], [0.64, 0.56, 20.67], [1.9, 2.47, 21.8], [4.42, 2.47, 2.21], [3.16, 0.57, 3.33], [5.69, 2.85, 4.38], [4.43, 0.95, 5.48], [4.42, 3.24, 6.55], [3.17, 1.35, 7.65], [5.71, 3.61, 8.66], [4.44, 1.7, 9.78], [4.5, 3.95, 10.8], [3.25, 1.93, 12.02], [4.32, 3.93, 13.17], [4.43, 1.7, 14.23], [5.7, 3.6, 15.3], [3.17, 1.32, 16.36], [4.44, 3.22, 17.46], [4.43, 0.94, 18.52], [5.7, 2.84, 19.62], [3.16, 0.56, 20.67], [4.43, 2.47, 21.8], [5.69, 6.66, 2.21], [4.43, 4.76, 3.33], [6.96, 7.04, 4.38], [5.7, 5.14, 5.48], [5.7, 7.43, 6.54], [4.43, 5.52, 7.64], [6.97, 7.81, 8.68], [5.71, 5.89, 9.79], [5.72, 8.14, 10.8], [4.43, 6.22, 12.0], [5.72, 8.12, 13.21], [5.7, 5.86, 14.19], [6.98, 7.78, 15.32], [4.43, 5.51, 16.35], [5.71, 7.41, 17.47], [5.7, 5.13, 18.52], [6.96, 7.03, 19.63], [4.43, 4.76, 20.68], [5.69, 6.66, 21.8], [5.69, -1.72, 2.2], [4.43, -3.62, 3.33], [6.96, -1.34, 4.38], [5.7, -3.24, 5.48], [5.71, -0.96, 6.53], [4.46, -2.86, 7.64], [6.97, -0.58, 8.69], [5.72, -2.49, 9.84], [5.68, -0.17, 10.8], [4.48, -2.17, 12.01], [5.68, -0.17, 13.22], [5.75, -2.53, 14.16], [6.98, -0.61, 15.32], [4.46, -2.88, 16.36], [5.71, -0.97, 17.47], [5.7, -3.25, 18.53], [6.96, -1.35, 19.63], [4.43, -3.63, 20.68], [5.69, -1.72, 21.8], [6.96, 2.47, 2.21], [5.69, 0.57, 3.33], [8.23, 2.85, 4.38], [6.97, 0.95, 5.47], [6.97, 3.23, 6.52], [5.71, 1.33, 7.63], [8.24, 3.61, 8.66], [6.98, 1.72, 9.79], [6.98, 3.98, 10.79], [5.74, 2.07, 12.01], [6.98, 3.97, 13.19], [6.98, 1.71, 14.22], [8.25, 3.6, 15.3], [5.71, 1.31, 16.37], [6.97, 3.22, 17.46], [6.96, 0.94, 18.53], [8.23, 2.84, 19.62], [5.69, 0.56, 20.68], [6.96, 2.47, 21.8], [8.22, 6.66, 2.21], [6.96, 4.76, 3.33], [9.49, 7.04, 4.38], [8.23, 5.14, 5.48], [8.23, 7.43, 6.54], [6.97, 5.53, 7.62], [9.5, 7.81, 8.67], [8.24, 5.89, 9.79], [8.24, 8.14, 10.8], [6.98, 6.23, 12.0], [8.24, 8.12, 13.21], [8.26, 5.86, 14.19], [9.5, 7.78, 15.33], [6.97, 5.5, 16.36], [8.23, 7.41, 17.47], [8.23, 5.13, 18.52], [9.49, 7.03, 19.63], [6.96, 4.75, 20.67], [8.22, 6.66, 21.8], [8.22, -1.72, 2.2], [6.96, -3.62, 3.33], [9.49, -1.34, 4.38], [8.23, -3.24, 5.48], [8.23, -0.96, 6.54], [6.97, -2.85, 7.64], [9.51, -0.58, 8.67], [8.22, -2.48, 9.84], [8.26, -0.17, 10.8], [6.98, -1.87, 12.04], [8.28, -0.17, 13.22], [8.21, -2.52, 14.16], [9.51, -0.61, 15.33], [6.97, -2.87, 16.36], [8.23, -0.97, 17.47], [8.23, -3.25, 18.53], [9.49, -1.35, 19.63], [6.96, -3.63, 20.67], [8.22, -1.72, 21.8], [9.49, 2.47, 2.21], [8.22, 0.57, 3.33], [10.76, 2.85, 4.39], [9.5, 0.95, 5.48], [9.51, 3.24, 6.55], [8.24, 1.33, 7.63], [10.8, 3.64, 8.77], [9.51, 1.7, 9.79], [9.46, 3.95, 10.81], [8.23, 2.07, 12.01], [9.63, 3.93, 13.17], [9.52, 1.7, 14.23], [10.79, 3.61, 15.3], [8.24, 1.31, 16.37], [9.5, 3.22, 17.46], [9.5, 0.94, 18.52], [10.76, 2.84, 19.62], [8.22, 0.56, 20.67], [9.48, 2.47, 21.8], [1.92, 4.08, 11.42]], "top_of_the_easiest_route_A": [[3.16, 2.12, 0.0], [1.9, 0.2, 1.2], [1.9, 0.2, 22.81], [5.69, 2.12, 0.0], [4.42, 0.2, 1.2], [4.42, 0.2, 22.81], [6.95, 6.31, 0.0], [5.69, 4.39, 1.2], [5.69, 4.39, 22.81], [6.95, -2.08, 0.0], [5.69, -4.0, 1.2], [5.69, -4.0, 22.81], [8.22, 2.12, 0.0], [6.95, 0.2, 1.2], [6.95, 0.2, 22.81], [9.48, 6.31, 0.0], [8.22, 4.39, 1.2], [8.22, 4.39, 22.81], [9.48, -2.08, 0.0], [8.22, -4.0, 1.2], [8.22, -4.0, 22.81], [10.75, 2.12, 0.0], [9.48, 0.2, 1.2], [9.48, 0.2, 22.81], [1.9, 2.48, 2.2], [0.63, 0.58, 3.33], [3.17, 2.86, 4.35], [1.91, 0.97, 5.46], [1.89, 3.26, 6.47], [0.67, 1.38, 7.64], [3.18, 3.66, 8.5], [1.95, 1.8, 9.84], [0.68, 2.09, 11.99], [1.89, 3.94, 13.17], [1.91, 1.67, 14.25], [3.18, 3.59, 15.31], [0.64, 1.3, 16.39], [1.91, 3.21, 17.47], [1.91, 0.93, 18.54], [3.17, 2.84, 19.63], [0.64, 0.56, 20.68], [1.9, 2.47, 21.8], [4.43, 2.48, 2.2], [3.16, 0.58, 3.32], [5.71, 2.87, 4.35], [4.43, 0.97, 5.46], [4.46, 3.26, 6.47], [3.18, 1.35, 7.62], [5.65, 3.65, 8.72], [4.41, 1.79, 9.84], [3.18, 1.81, 12.15], [4.49, 3.94, 13.16], [4.46, 1.67, 14.25], [5.72, 3.58, 15.34], [3.18, 1.3, 16.39], [4.44, 3.21, 17.46], [4.44, 0.93, 18.54], [5.7, 2.84, 19.63], [3.17, 0.56, 20.68], [4.43, 2.47, 21.8], [5.69, 6.67, 2.2], [4.43, 4.77, 3.32], [6.96, 7.06, 4.36], [5.71, 5.17, 5.46], [5.72, 7.46, 6.52], [4.46, 5.57, 7.59], [6.97, 7.82, 8.68], [5.66, 5.9, 9.8], [5.71, 8.2, 10.8], [4.44, 6.22, 11.96], [5.72, 8.16, 13.19], [5.71, 5.87, 14.2], [6.96, 7.77, 15.35], [4.44, 5.5, 16.36], [5.7, 7.4, 17.48], [5.7, 5.12, 18.53], [6.96, 7.03, 19.64], [4.43, 4.75, 20.68], [5.69, 6.66, 21.8], [5.69, -1.72, 2.2], [4.43, -3.61, 3.32], [6.96, -1.32, 4.38], [5.68, -3.22, 5.46], [5.69, -0.93, 6.52], [4.44, -2.85, 7.64], [6.94, -0.5, 8.64], [5.75, -2.49, 9.81], [5.7, -0.19, 10.8], [4.46, -2.15, 12.0], [5.71, -0.23, 13.19], [5.72, -2.51, 14.2], [6.98, -0.61, 15.32], [4.45, -2.89, 16.38], [5.71, -0.98, 17.48], [5.7, -3.26, 18.53], [6.96, -1.36, 19.63], [4.43, -3.64, 20.68], [5.69, -1.73, 21.8], [6.96, 2.48, 2.2], [5.7, 0.58, 3.32], [8.22, 2.87, 4.38], [6.96, 0.98, 5.48], [6.96, 3.26, 6.55], [5.68, 1.38, 7.64], [8.23, 3.64, 8.71], [6.95, 1.74, 9.8], [6.9, 4.0, 10.82], [5.69, 2.08, 11.99], [6.99, 3.96, 13.21], [6.98, 1.68, 14.2], [8.24, 3.57, 15.35], [5.72, 1.3, 16.39], [6.97, 3.21, 17.49], [6.97, 0.93, 18.54], [8.23, 2.83, 19.64], [5.7, 0.56, 20.68], [6.95, 2.47, 21.81], [8.22, 6.67, 2.19], [6.96, 4.78, 3.32], [9.48, 7.06, 4.36], [8.23, 5.16, 5.48], [8.23, 7.44, 6.53], [6.96, 5.54, 7.64], [9.49, 7.82, 8.68], [8.23, 5.9, 9.81], [8.23, 8.14, 10.81], [6.97, 6.24, 12.0], [8.24, 8.05, 13.25], [8.24, 5.84, 14.24], [9.51, 7.77, 15.35], [6.97, 5.5, 16.38], [8.23, 7.4, 17.48], [8.23, 5.12, 18.54], [9.49, 7.03, 19.64], [6.96, 4.75, 20.68], [8.22, 6.66, 21.8], [8.22, -1.71, 2.21], [6.95, -3.61, 3.32], [9.49, -1.32, 4.38], [8.23, -3.22, 5.46], [8.23, -0.92, 6.52], [6.95, -2.81, 7.59], [9.53, -0.49, 8.64], [8.24, -2.3, 9.65], [8.23, -0.16, 10.8], [6.98, -2.17, 11.96], [8.24, -0.23, 13.18], [8.24, -2.52, 14.17], [9.5, -0.61, 15.32], [6.97, -2.88, 16.36], [8.23, -0.98, 17.47], [8.23, -3.26, 18.53], [9.49, -1.36, 19.63], [6.96, -3.63, 20.68], [8.22, -1.73, 21.8], [9.48, 2.48, 2.2], [8.22, 0.58, 3.33], [10.74, 2.87, 4.36], [9.49, 0.98, 5.48], [9.5, 3.26, 6.55], [8.23, 1.38, 7.63], [10.82, 3.65, 8.73], [9.51, 1.75, 9.8], [9.54, 4.0, 10.82], [8.24, 2.08, 11.99], [9.5, 3.96, 13.21], [9.51, 1.68, 14.2], [10.76, 3.58, 15.34], [8.24, 1.3, 16.38], [9.49, 3.21, 17.49], [9.49, 0.93, 18.54], [10.76, 2.84, 19.63], [8.22, 0.56, 20.68], [9.49, 2.47, 21.8], [3.19, 3.99, 10.95]]}, "run_times": ["search for forms and paths on the learned potential PET-MAD, 18 runs (107 to 176 atoms): 2 to 4,444 s each on 8 vCPUs (AMD EPYC, Intel Xeon).", "search for forms and paths on the learned potential PET-MAD, 2 runs (175 to 177 atoms): 2,478 to 4,628 s each on 16 vCPUs (AMD EPYC, Intel Xeon).", "force constants on the learned potential PET-MAD, from which DFT's optimiser starts, 21 runs (175 to 176 atoms): 52 to 303 s each on 8 vCPUs (AMD EPYC, Intel Xeon).", "r²SCAN relaxations of forms, paths and saddles in the DFT code, 23 runs (175 to 176 atoms): 11 to 126 s each on one H100.", "r²SCAN single point, with a search for lower electronic states, in the DFT code, 11 runs (175 to 176 atoms): 35 to 52 s each on one H100.", "PBEsol stresses of the perfect crystal, for its lattice, in the DFT code (1 atoms): 4 s on 16 vCPUs (AMD EPYC).", "PBEsol single point, with a search for lower electronic states, in the DFT code, 7 runs (175 to 176 atoms): 26 to 28 s each on one H100.", "RPBE stresses of the perfect crystal, for its lattice, in the DFT code (1 atoms): 5 s on 16 vCPUs (AMD EPYC).", "RPBE single point, with a search for lower electronic states, in the DFT code, 7 runs (175 to 176 atoms): 29 to 43 s each on one H100.", "r²SCAN single point, with a search for lower electronic states, in the DFT code, 2 runs (108 to 176 atoms): 371 to 789 s each on 16 vCPUs (AMD EPYC).", "PBEsol single point, with a search for lower electronic states, in the DFT code (176 atoms): 521 s on 16 vCPUs (AMD EPYC).", "RPBE single point, with a search for lower electronic states, in the DFT code (176 atoms): 469 s on 16 vCPUs (AMD EPYC).", "r²SCAN relaxations of forms, paths and saddles in the DFT code, 8 runs (107 to 108 atoms): 240 to 584 s each on 8 vCPUs (AMD EPYC, Intel Xeon).", "r²SCAN single point, with a search for lower electronic states, in the DFT code, 6 runs (107 to 108 atoms): 23 to 34 s each on one H200.", "PBEsol single point, with a search for lower electronic states, in the DFT code, 4 runs (107 to 108 atoms): 18 to 21 s each on one H200.", "RPBE single point, with a search for lower electronic states, in the DFT code, 4 runs (107 to 108 atoms): 18 to 30 s each on one H200.", "PBEsol single point, with a search for lower electronic states, in the DFT code (108 atoms): 311 s on 8 vCPUs (AMD EPYC).", "RPBE single point, with a search for lower electronic states, in the DFT code (108 atoms): 339 s on 8 vCPUs (AMD EPYC)."]}